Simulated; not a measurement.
{"formula": "Ag2PS3", "space_group": "P2_1/c", "property": "effective masses", "method": {"name": "r²SCAN without spin–orbit coupling or phonons, as the bare bands' conductivity masses, averaged over each edge's carriers at 300 K", "program": "The DFT code and BoltzTraP2 26.3.1", "known_error": "We have no test on bands as narrow as its holes', whose masses depend strongly on the functional, and whose real carriers often hop as small polarons, while in our tests the electrons' masses of 12 semiconductors were 8% off HSE06's."}, "notes": ["A carrier's mass is the harmonic mean over directions.", "The distance to the next band is the least at one k-point, among the states within 0.1 eV of the edge.", "Coordinates of k are in the reciprocal axes of the conventional cell.", "The remaining notes are on the crystal's structure and ground state.", "r²SCAN puts Cu's and Ag's filled d levels too high, so such a compound's gap is typically 0.6 to 1.1 eV too narrow, and can close."], "caution": "The crystal's structure or ground state is in some doubt; see the notes after the results.", "structure": {"cell": {"a": 6.678, "b": 11.585, "c": 20.026, "beta": 93.4}, "sites": [["Ag", "4e", -0.0142, 0.1512, 0.1299], ["Ag", "4e", 0.0379, 0.1231, 0.8852], ["Ag", "4e", 0.0131, 0.5923, 0.1564], ["Ag", "4e", 0.4258, 0.697, 0.4952], ["Ag", "4e", 0.4078, 0.5405, 0.9043], ["Ag", "4e", 0.4151, 0.7086, 0.1997], ["P", "4e", 0.0396, 0.0947, 0.5126], ["P", "4e", 0.3305, 0.5037, 0.7319], ["P", "4e", 0.442, 0.0101, 0.1269], ["S", "4e", 0.0375, 0.6191, 0.8915], ["S", "4e", 0.1573, 0.6467, 0.7322], ["S", "4e", 0.1354, 0.6916, 0.0537], ["S", "4e", 0.1792, 0.1472, 0.2463], ["S", "4e", 0.1979, 0.0226, 0.0609], ["S", "4e", 0.3347, 0.1129, 0.4986], ["S", "4e", 0.3936, 0.6574, 0.3725], ["S", "4e", 0.4108, 0.1428, 0.8881], ["S", "4e", 0.4208, 0.0136, 0.7037]], "relaxed_in": "r²SCAN", "starting_structure": "a measured one from the Crystallography Open Database"}, "values": {"electron_mass_mₑ": 1.7, "electron_masses_by_direction_mₑ": {"at 11° from a": 1.1, "at 11° from the normal to the ab plane": 1.8, "along b": 3.2}, "electron_density_of_states_mass_mₑ": 1.9, "effective_density_of_conduction_states_at_300_K_per_cm3": 6.6e+19, "conduction_bottom_at": "Γ", "distance_to_the_next_conduction_band_eV": 0.0, "hole_mass_mₑ": 5.0, "hole_masses_by_direction_mₑ": {"along b": 3.1, "along a": 4.0, "normal to the ab plane": 43}, "hole_density_of_states_mass_mₑ": 7.2, "effective_density_of_valence_states_at_300_K_per_cm3": 4.9e+20, "valence_top_at": "near k = (0.15, 0.3, −0.17)", "distance_to_the_next_valence_band_eV": 0.0}, "ground_state": {"method": "r²SCAN", "program": "dft", "energy_above_hull_meV_per_atom": 0, "magnetic_order": "none"}, "notes_on_the_results": {"notes": ["The remaining notes are on the crystal's structure and ground state.", "The crystal's relaxation moved far from the starting structure."]}, "run_times": {"this_property": ["r²SCAN single point with band energies, 10 runs (72 atoms, 6 k-points): from 15 s (bands at 1 k-point) to 4.9 min (bands at 160 k-points) on 16 vCPUs (AMD EPYC), summing to 29 min.", "BoltzTraP2, band interpolation and Boltzmann transport (72 atoms, 18 bands, 454 irreducible k-points): 13 s on 4 vCPUs (AMD EPYC).", "Together these used 7.8 vCPU-hours."]}}